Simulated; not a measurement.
{"formula": "YAl3", "space_group": "R-3m", "property": "relaxed structure and formation energy", "method": {"name": "r²SCAN", "program": "dft", "known_error": "On alloys and other crystals with few anions or none in our tests, it missed measured formation enthalpies by 0.05 eV per atom and volumes by 1.5% on average. Its competing phases and elements may have used one too. Put on one zero, their energies agreed within 0.13 meV per atom in nine of ten, but about one magnetic run in fifty ended in another state."}, "notes": ["A learned potential took the relaxation's first steps, and DFT finished it. No distortion of lower symmetry was looked for, except any that an order of spins or orbitals brings, so the crystal may be unstable against one.", "The hull is built from a list of measured and predicted phases of these elements, in the same method. Most of those were relaxed by a learned potential and then loosely by DFT, which in a few left the potential's cell as it was.", "In our tests the cohesive energies of 22 transition metals missed by 0.4 eV per atom on average, and a compound carries its elements' errors in proportion.", "The states at the Fermi level are averaged over about 0.1 eV.", "A label such as Y1 counts that element's sites, in the structure's order.", "The formation energy is relative to hcp Y (ferromagnetic in r²SCAN, unlike the real metal; the moments lower it by about 40 meV per atom) and fcc Al.", "A real form can lie above another if it is made at high pressure or temperature. DFT can also misrank two forms, as r²SCAN puts rutile above anatase, and hcp Co above bcc."], "values": {"formation_energy_eV_per_atom": -0.46, "energy_above_hull_meV_per_atom": 8, "cohesive_energy_eV_per_atom": 4.18, "band_gap_eV": 0.0, "states_at_fermi_level_per_eV_per_atom": 0.31, "unenhanced_sommerfeld_coefficient_mJ_per_K2_per_mol_of_atoms": 0.74, "density_g_per_cm3": 3.63, "volume_Å3_per_atom": 19.41, "magnetic_order": "none", "dimensions_of_bonding": 3, "is_polar": false, "nearest_neighbours_Å": {"Al–Al": 2.69, "Y–Al": 3.02}, "neighbours": {"Y1": "12 Al (6 at 3.07 and 6 at 3.10 Å) [cuboctahedron]", "Y2": "12 Al (3 at 3.02, 3 at 3.03 and 6 at 3.11 Å) [anticuboctahedron]", "Al1": "8 Al (4 at 2.86 and 4 at 3.10 Å) and 4 Y (2 at 3.02 and 2 at 3.10 Å) [cuboctahedron]", "Al2": "6 Al (2 at 2.69, 2 at 2.84 and 2 at 2.86 Å) and 4 Y (1 at 3.03, 1 at 3.07 and 2 at 3.11 Å)"}, "lowest_mixture_of_other_formulas": [{"formula": "YAl4", "space_group": "Imma", "share_of_atoms": 0.625, "formation_energy_eV_per_atom": -0.357, "structure_is_by_analogy": true}, {"formula": "YAl2", "space_group": "Fd-3m", "share_of_atoms": 0.375, "formation_energy_eV_per_atom": -0.581, "structure_is_from": "the Materials Project"}], "energy_above_that_mixture_meV_per_atom": -18}, "measured": ["Measured on YAl3 (phase not stated): density 3.613 g/cm³ (X-ray density).", "Measured on Al3Y (hexagonal, high-temperature): density 3.6 g/cm³.", "Measured on YAl3 (P63/mmc): formation enthalpy -185.6 kJ/mol (Calvet calorimetry).", "Measured on YAl3 (P63/mmc): formation enthalpy -186 kJ/mol (give or take 0.019, at 298 K, by high-temperature Calvet calorimetry)."], "structure": {"cell": {"a": 6.199, "c": 20.994}, "sites": [["Y", "3a", 0, 0, 0], ["Y", "6c", 0, 0, 0.2173], ["Al", "9e", 0.5, 0, 0], ["Al", "18h", 0.1448, 0.8552, 0.5566]], "relaxed_in": "r²SCAN", "before_relaxation": {"source": "a calculated one from the Materials Project", "space_group": "R-3m", "cell": {"a": 6.202, "c": 20.963}, "sites": [["Y", "3a", 0, 0, 0], ["Y", "6c", 0, 0, 0.2172], ["Al", "9e", 0.5, 0, 0], ["Al", "18h", 0.1445, 0.8555, 0.5564]]}}, "notes_on_the_results": {"notes": ["The crystal lies 8 meV per atom above another structure of this formula, one from the Materials Project in space group P6_3/mmc. That structure has a formation energy of −0.468 eV per atom and 19.6 Å³ per atom, and is listed with 8 atoms in its primitive cell. On its own mesh of k-points, that structure's gap is zero in r²SCAN. The Materials Project or the COD lists a sample in that space group.", "The relaxed crystal is itself among the listed phases, one from the Materials Project, and the Materials Project or the COD lists a sample in its space group.", "No moments survive from a start with parallel spins."]}, "run_times": {"relaxation_and_ground_state": ["r²SCAN single point, 4 runs (12 atoms): from 7 s (196 k-points, light settings) to 13 s (448 k-points) on 4 vCPUs (AMD EPYC), summing to 39 s.", "r²SCAN relaxation, 2 runs (12 atoms, 5 steps): 4 s (196 k-points) and 11 s (448 k-points) on 16 vCPUs (AMD EPYC).", "r²SCAN single point with band energies (12 atoms, 200 k-points, bands at 162 k-points): 9 s on 16 vCPUs (AMD EPYC).", "Together these used 9.0 vCPU-minutes."]}}